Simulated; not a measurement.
{"formula": "TlScVCl6", "space_group": "P-31c", "property": "band gap", "method": {"name": "HSE06, without phonons or spin–orbit coupling, but for the values that name the coupling", "program": "dft", "known_error": "In our tests on 44 magnetic insulators of 3d metals, HSE06 missed the measured gap, mostly an edge of absorption, by 0.7 eV on average, and was usually too wide."}, "notes": ["Excitations within a partly filled d shell can absorb light far below this gap.", "That is with the moments along c, and is only an estimate, since a magnet's band edges may be other states in the two methods.", "The remaining notes are on the crystal's structure and ground state.", "r²SCAN+U+rVV10 can choose the wrong magnetic order, or give one to a crystal that really has none."], "caution": "The crystal's structure or ground state is in some doubt; see the notes after the results.", "values": {"band_gap_eV": 3.22, "gap_type": "direct", "valence_top_at": "M", "conduction_bottom_at": "M", "least_direct_gap_eV": 3.22, "band_gap_with_spin_orbit_eV": 3.19, "sizes_of_the_largest_moments_within_atomic_spheres_μB": {"V": 2.49}}, "structure": {"cell": {"a": 6.426, "c": 14.035}, "sites": [["Tl", "2b", 0, 0, 0], ["Sc", "2c", "1/3", "2/3", 0.25], ["V", "2d", "2/3", "1/3", 0.25], ["Cl", "12i", 0, 0.367, 0.6483]], "relaxed_in": "r²SCAN+U+rVV10 (U = 1 eV on V)", "starting_structure": "a calculated one from the Alexandria database"}, "ground_state": {"method": "r²SCAN+U+rVV10", "program": "dft", "energy_above_hull_meV_per_atom": 23, "band_gap_eV": 2.18, "band_gap_with_spin_orbit_eV": 2.15, "magnetic_order": "antiferromagnetic", "kind_of_order_is_decided_in_this_method": false}, "notes_on_the_results": {"notes": ["The valence bands are as high at L, to within 0.01 eV.", "The gap with spin–orbit coupling is HSE06's, less the 0.03 eV that the coupling takes from the gap in r²SCAN+U+rVV10 on this structure.", "The remaining notes are on the crystal's structure and ground state.", "The magnetic order is undecided, since the lowest states are too close to rank with confidence.", "The gap depends on the order: in r²SCAN+U+rVV10 and on the same k-points, another state, with a net moment of 3.0 μB per formula unit, has a gap that is 0.09 eV narrower."]}, "run_times": {"this_property": ["HSE06 single point with band energies (18 atoms, 32 k-points, bands at 1 k-point, spin-polarised): 39 s on 16 vCPUs (AMD EPYC)."]}}